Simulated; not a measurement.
{"formula": "NaMgScBr6", "space_group": "P-31c", "property": "band gap", "method": {"name": "HSE06, without phonons or spin–orbit coupling, but for the values that name the coupling", "program": "dft"}, "notes": ["HSE06's band edges were sought on its k-mesh, at points where the ground state's bands lie at or near their edges, and where its own levels pointed to a narrower gap. So a place that symmetry doesn't fix is usually taken from those bands, and is only rough.", "The change that spin–orbit coupling makes to the gap is from HSE06 made self-consistent with it.", "Coordinates of k are in the reciprocal axes of the conventional cell."], "values": {"band_gap_eV": 4.53, "gap_type": "indirect, but nearly direct", "valence_top_at": "near k = (0.11, 0.06, 0)", "conduction_bottom_at": "M", "least_direct_gap_eV": 4.56, "least_direct_gap_at": "Γ", "band_gap_with_spin_orbit_eV": 4.4, "valence_top_with_spin_orbit_at": "Γ", "least_direct_gap_with_spin_orbit_eV": 4.42}, "structure": {"cell": {"a": 6.765, "c": 12.804}, "sites": [["Na", "2b", 0, 0, 0], ["Mg", "2c", "1/3", "2/3", 0.25], ["Sc", "2d", "2/3", "1/3", 0.25], ["Br", "12i", 0.0016, 0.3578, 0.6315]], "relaxed_in": "r²SCAN+rVV10", "starting_structure": "a calculated one from the Alexandria database"}, "ground_state": {"method": "r²SCAN+rVV10", "program": "dft", "energy_above_hull_meV_per_atom": 9, "band_gap_eV": 3.55, "magnetic_order": "none"}, "notes_on_the_results": {"on_the_method": {"known_error": "In our tests on ten ionic halides to which it gave 4 to 6 eV, HSE06 was 1.1 to 2.6 eV narrower than the measured band gap."}}, "run_times": {"this_property": ["HSE06 single point with band energies (18 atoms, 12 k-points, bands at 3 k-points): 24 s on 16 vCPUs (Intel Xeon).", "r²SCAN+SOC single point with band energies (18 atoms, 18 k-points, with a search for the band edges over many further k-points): 7 s on 16 vCPUs (AMD EPYC).", "HSE06+SOC single point with band energies (18 atoms, 12 k-points, bands at 2 k-points): 2.2 min on 32 vCPUs (Intel Xeon).", "r²SCAN single point, 2 runs (18 atoms): 9 s (32 k-points) and 10 s (75 k-points) on 4 vCPUs (Intel Xeon).", "r²SCAN single point with band energies, 2 runs (18 atoms, 32 k-points): 7 s (bands at 26 k-points) and 8 s (bands at 22 k-points) on 16 vCPUs (Intel Xeon).", "Together these used 83 vCPU-minutes."]}}